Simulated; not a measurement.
{"formula": "Cs12PaO7", "space_group": "R-3", "property": "band gap", "method": {"name": "HSE06, without phonons or spin–orbit coupling", "program": "dft", "known_error": "In our tests HSE06 left no gap in two magnets that are measured to have one of about 1 eV or more."}, "notes": ["The calculation keeps the crystal's symmetry, so it could miss a gap that needs orbitals or charges to order, or atoms to pair.", "The remaining notes are on the crystal's structure and ground state.", "Few compounds of Pa have been made, so a missing competing phase is likelier than usual.", "Without a U, r²SCAN+rVV10 can turn an insulating oxide or halide with moments into a metal."], "caution": "Some of these results are doubtful; see the notes after them.", "structure": {"cell": {"a": 17.437, "c": 10.197}, "sites": [["Cs", "18f", 0.0335, 0.1394, 0.3269], ["Cs", "18f", 0.0786, 0.8251, 0.0069], ["Pa", "3a", 0, 0, 0], ["O", "3b", 0, 0, 0.5], ["O", "18f", 0.0282, 0.1161, 0.8788]], "relaxed_in": "r²SCAN+rVV10", "starting_structure": "a guess, made by putting other elements into another crystal's structure, and relaxing or resizing it with learned potentials"}, "values": {"band_gap_eV": 0.0}, "ground_state": {"method": "r²SCAN+rVV10", "program": "dft", "energy_above_hull_meV_per_atom": 14, "band_gap_eV": 0.0, "band_gap_with_spin_orbit_eV": 0.0, "magnetic_order": "ferromagnetic", "kind_of_order_is_decided_in_this_method": false}, "notes_on_the_results": {"notes": ["Neither spin has a gap at the Fermi level in HSE06.", "HSE06's run for the gap ends with other moments than the ground state's: the net moment per formula unit goes from 2.09 to 1.37 μB.", "The remaining notes are on the crystal's structure and ground state.", "The magnetic order is undecided, since a rougher run with opposed spins, which are slight within the atomic spheres, ended near or below parallel spins and wasn't followed up. DFT often gives a metal weak moments that the real one lacks, so this one's may not be real.", "The ground state's Fermi level lies about 1.2 eV above a gap of about 0.4 eV, with 3 electrons between them for every 20 atoms. DFT can miss strong correlation in the 5f bands of protactinium, so the real states at the Fermi level may be quite different."]}, "run_times": {"this_property": ["HSE06 single point with band energies (20 atoms, 3×3×3 k-mesh, bands at 7 k-points, spin-polarised): 7.7 min on 32 vCPUs (AMD EPYC).", "PBEsol+U single point, 2 runs (20 atoms, 4 k-points, spin-polarised): 2.7 to 4.5 min each on 4 vCPUs (Intel Xeon).", "HSE06 single point (20 atoms, 3×3×3 k-mesh, spin-polarised): 6.2 min on 32 vCPUs (Intel Xeon).", "Together these used 7.9 vCPU-hours."]}}